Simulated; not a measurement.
{"formula": "V5Cr", "space_group": "Cmmm", "property": "electric field gradients and quadrupole couplings", "method": {"name": "r²SCAN", "program": "dft", "known_error": "In our tests on 74 crystals, none a known magnet or with a U, 83 quadrupole couplings lay typically 10% from the measured ones, but small ones can be far off, and in four salts with nearly degenerate d orbitals Fe's Mössbauer splittings were mostly 1.6 to 3 times too large."}, "notes": ["The gradients are for atoms at rest. Vzz is the tensor's principal value of largest size. A coupling is the size of eQVzz/h, for the isotope's tabulated quadrupole moment Q (Stone, IAEA, INDC(NDS)-0833, 2021). A site's number counts its element's sites in the structure's order.", "The gradients are those of the magnetic state, whose order, uneven filling of the orbitals or slight distortion can give a site a gradient or an asymmetry that the structure's symmetry forbids. Where it makes a site's atoms differ, the largest is given. An NQR line leaves out the hyperfine field of that order, which would split it.", "The remaining notes are on the crystal's structure and ground state.", "r²SCAN puts the magnetic metals Cr, Fe and Co too low in energy beside many of their compounds, so one that has been made can seem unstable, most of all where that element is among its competing phases.", "r²SCAN can give a metal moments that are too large, or that the real one lacks, and can choose the wrong order."], "caution": "Some of these results are doubtful; see the notes after them.", "structure": {"cell": {"a": 4.146, "b": 12.751, "c": 2.958}, "sites": [["V", "2a", 0, 0, 0], ["V", "4i", 0, 0.3379, 0], ["V", "4j", 0, 0.1696, 0.5], ["Cr", "2c", 0.5, 0, 0.5]], "relaxed_in": "r²SCAN", "starting_structure": "a calculated one from the Alexandria database"}, "values": {"sites": {"V1": {"Vzz_1e21_V_per_m2": -1.1, "asymmetry": 0.46, "Vzz_axis": "along a", "isotope": "51V", "quadrupole_coupling_size_MHz": 1.38, "highest_NQR_line_MHz": 0.29}, "V2": {"Vzz_1e21_V_per_m2": 0.95, "asymmetry": 0.03, "Vzz_axis": "along a", "isotope": "51V", "quadrupole_coupling_size_MHz": 1.19, "highest_NQR_line_MHz": 0.256}, "V3": {"Vzz_1e21_V_per_m2": -0.36, "asymmetry": 0.1, "Vzz_axis": "along b", "isotope": "51V", "quadrupole_coupling_size_MHz": 0.457, "highest_NQR_line_MHz": 0.098}, "Cr": {"Vzz_1e21_V_per_m2": 0.14, "asymmetry": 0.89, "isotope": "53Cr", "quadrupole_coupling_size_MHz": 0.518, "highest_NQR_line_MHz": 0.291}}}, "ground_state": {"method": "r²SCAN", "program": "dft", "energy_above_hull_meV_per_atom": 16, "magnetic_order": "ferrimagnetic"}, "notes_on_the_results": {"notes": ["At V3, a coarser mesh of k-points changes the gradient by 6%.", "By Löwdin's projections, V1's d orbitals hold 3.95 electrons, and dxy + dx²−y² − (dxz + dyz)/2 − dz² is −0.03, with z along the axis of Vzz; V2's d orbitals hold 4.03 electrons, and dxy + dx²−y² − (dxz + dyz)/2 − dz² is −0.05, with z along the axis of Vzz; V3's d orbitals hold 4.02 electrons, and dxy + dx²−y² − (dxz + dyz)/2 − dz² is +0.05, with z along the axis of Vzz. These counts move charge from anions to cations, so they compare only between sites with like neighbours, and to about 0.03 electron. A positive imbalance makes Vzz more positive, but uneven p orbitals, which aren't counted, often outweigh it.", "At Cr, a coarser mesh of k-points may change the gradient by up to a quarter, or by 0.04 × 10²¹ V/m² where it is small.", "Where the asymmetry is near 1, Vzz's sign and axis say little."]}, "run_times": {"this_property": ["r²SCAN single point with electric field gradients, 2 runs (6 atoms, spin-polarised): 57 s (2,250 k-points) and 1.9 min (4,998 k-points) on 16 vCPUs (AMD EPYC).", "r²SCAN single point (6 atoms, 1,056 k-points, spin-polarised): 95 s on 4 vCPUs (AMD EPYC).", "Together these used 52 vCPU-minutes."]}}